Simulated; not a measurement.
{"property": "segregation of a dopant, solute or vacancy to a planar fault", "host": "Re", "host_structure": "hcp", "fault": "I2 stacking fault on (0 0 0 1)", "guest": "Co on a site of Re", "series": ["Guests on sites of Re at the I2 stacking fault on (0 0 0 1) in hcp Re"], "definition": "A segregation energy is that of the cell with the guest at a site, less that with it at the reference, 12.3 Å from the fault's middle. A negative one means that the fault binds the guest.", "method": "r²SCAN, with plane waves and PAW, in a fixed periodic cell of 144 sites, in which the faults lie 27 Å apart and the guest 9.6 Å from its images. The learned potential PET-MAD, which knows no charge, relaxed 15 starts, with the guest or its neighbours pushed off each site. r²SCAN relaxed every atom, from each ideal site, keeping each start's symmetry. The plane waves faded out smoothly about a cutoff of 510 eV, with Gaussian smearing of 0.2 eV, and energies are taken to zero width. It was relaxed on 4×4×1 k-points, and its energy is on 7×7×2. The DFT code's search for lower electronic states ran on each final structure, on the coarser mesh, and included magnetic ones. PBEsol and RPBE repeated the main sites as single points on r²SCAN's structures, at 390 and 390 eV. The structures were scaled by 0.997 for PBEsol and 1.009 for RPBE, which brings the pure host to that functional's own volume. There is no spin–orbit coupling, and no vibration or temperature. Neighbours are listed out to 3.34 Å, or to 1.22 times the nearest one's distance if that is more.", "known_errors": "No segregation energy has been checked directly. The changes that they imply in an intrinsic fault's energy missed their check against four measured alloys of Cu and Ag, with 5 to 10% of solute: all fell, as measured, but the median error was 75% (8 mJ/m²), and the three of Cu fell too far. Wider or longer cells, or denser k-meshes, moved the energies of ten substitutional solutes in nonmagnetic elemental metals by 0.005 eV (5%) on average, and at most by 0.02. Larger cells weren't tried in compounds. A search with three times the starts and no symmetry changed one of 13 cases drawn at random, none of them an interstitial, by over 0.01 eV. That was Ni in TiN, by 0.06, which can leave its site in several directions. A metal's expansion is an estimate, corrected by the finer mesh's stress and a guessed stiffness, and can differ by 0.05 Å from its relaxed structure's.", "segregation_energy_on_the_site_nearest_the_fault's_middle_eV": {"r2SCAN": 0.12, "PBEsol": 0.134, "RPBE": 0.12}, "agreement": "The methods agree on the sign. They span 0.014, or 11% of their mean size.", "lowest_site_near_the_fault": {"height_ang": -5.58, "segregation_energy_eV": {"r2SCAN": 0.001, "PBEsol": 0.001, "RPBE": -0.001}}, "sites": [{"height_ang": -1.11, "segregation_energy_eV": {"r2SCAN": 0.12, "PBEsol": 0.134, "RPBE": 0.12}, "r2SCAN": {"without_the_guest": {"stacking": "cubic", "neighbours_ang": "3 Re at 2.731, 9 Re at 2.759", "bader_charge_e": -0.03}, "neighbours_ang": "3 Re at 2.682, 5 Re at 2.718, 4 Re at 2.721", "move_off_the_site_ang": 0.0, "bader_charge_e": -0.07, "moment_muB": 0.79, "segregation_on_the_coarser_mesh_eV": 0.126}}, {"height_ang": -3.36, "segregation_energy_eV": {"r2SCAN": 0.082, "PBEsol": 0.085, "RPBE": 0.075}, "r2SCAN": {"without_the_guest": {"stacking": "hexagonal", "neighbours_ang": "3 Re at 2.728, 9 Re at 2.759", "bader_charge_e": 0.03}, "neighbours_ang": "3 Re at 2.681, 3 Re at 2.698, 6 Re at 2.729", "move_off_the_site_ang": 0.01, "bader_charge_e": -0.09, "segregation_on_the_coarser_mesh_eV": 0.092}}, {"height_ang": -5.58, "segregation_energy_eV": {"r2SCAN": 0.001, "PBEsol": 0.001, "RPBE": -0.001}, "r2SCAN": {"without_the_guest": {"stacking": "hexagonal", "neighbours_ang": "3 Re at 2.728, 3 Re at 2.749, 6 Re at 2.759", "bader_charge_e": 0.0}, "neighbours_ang": "1 Re at 2.675, 2 Re at 2.680, 1 Re at 2.705, 2 Re at 2.711, 6 Re at 2.723", "move_off_the_site_ang": 0.01, "bader_charge_e": -0.11, "segregation_on_the_coarser_mesh_eV": 0.003}}, {"height_ang": -10.04, "segregation_energy_eV": {"r2SCAN": 0.005}, "r2SCAN": {"without_the_guest": {"stacking": "hexagonal", "neighbours_ang": "3 Re at 2.735, 3 Re at 2.747, 6 Re at 2.759", "bader_charge_e": 0.0}, "neighbours_ang": "1 Re at 2.683, 3 Re at 2.691, 2 Re at 2.700, 6 Re at 2.723", "move_off_the_site_ang": 0.0, "bader_charge_e": -0.11, "segregation_on_the_coarser_mesh_eV": 0.009}}, {"height_ang": -12.28, "role": "the reference", "stands_at_eV": 0.0, "r2SCAN": {"without_the_guest": {"stacking": "hexagonal", "neighbours_ang": "3 Re at 2.735, 3 Re at 2.747, 6 Re at 2.759", "bader_charge_e": 0.0}, "neighbours_ang": "1 Re at 2.684, 3 Re at 2.691, 2 Re at 2.696, 6 Re at 2.723", "move_off_the_site_ang": 0.01, "bader_charge_e": -0.11}}], "change_in_the_fault's_energy_for_each_percent_of_those_sites_mJ_per_m2": {"about": "It's an estimate for dilute guests spread at random, with no segregation. One part sums the energies on the 6 atomic planes of Re nearest the fault, and is uncertain by about 0.7, from the reference alone. The other is from the clean fault's energies in the DFT code under biaxial strains of ±2%, as each per cent changes the lattice by −0.094%, taken as alike along all axes.", "r2SCAN": 10.2, "its_parts": {"from_the_sites": 9.9, "from_the_lattice": 0.3}}, "relaxation_volume_at_the_reference_from_the_cell's_pressure_r2SCAN_ang3": -4.2, "clean_fault_r2SCAN": {"energy_mJ_per_m2": 201, "expansion_along_the_normal_ang": 0.01, "volume_for_each_site_ang3": 14.71}, "perfect_crystal_r2SCAN": {"space_group": "P6_3/mmc (194)", "unstrained_cell_to_which_the_indices_refer": {"a_ang": 2.759, "b_ang": 2.759, "c_ang": 4.461, "alpha": 90.0, "beta": 90.0, "gamma": 120.0}, "bulk_modulus_at_fixed_shape_and_sites_GPa": 387}, "structures_r2SCAN": {"about": "The atoms are those nearest the guest, in Å from it, with z along the fault's normal.", "cell_ang": [[8.276, -4.778, 0.0], [0.0, 9.557, 0.0], [-1.379, -0.796, 26.776]], "at_a_height_of_-1.11_ang": ["Co 0.000 0.000 0.000", "Re 0.001 -1.565 2.177", "Re -1.355 0.783 2.177", "Re 1.358 0.784 2.177", "Re -1.354 -0.782 -2.220", "Re 0.003 1.568 -2.221", "Re 1.359 -0.781 -2.221", "Re 1.363 -2.353 -0.016", "Re -1.357 2.357 -0.016", "Re 1.356 2.358 -0.017", "Re 2.720 -0.004 -0.017", "Re -1.365 -2.353 -0.017", "Re -2.721 -0.005 -0.017", "Re -2.770 -1.599 2.216", "Re 2.772 -1.598 2.216", "Re 0.002 3.200 2.216", "Re 0.003 -3.202 -2.248", "Re -2.772 1.604 -2.248", "Re 2.778 1.604 -2.248", "Re -0.002 -0.001 -4.514", "Re -1.382 -0.798 4.450", "Re -0.002 1.593 4.457", "Re 1.378 -0.798 4.457", "Re 1.383 -3.972 2.211", "Re -2.748 3.184 2.211", "Re -1.382 -3.972 2.211", "Re -4.131 0.789 2.211", "Re -1.376 3.978 -2.245", "Re 2.757 -3.180 -2.245", "Re 4.135 -0.793 -2.245"], "at_the_reference": ["Co 0.000 0.000 0.000", "Re 1.351 0.780 -2.184", "Re 1.353 0.781 2.188", "Re -0.006 -1.572 -2.185", "Re -1.365 0.780 -2.185", "Re -0.006 -1.573 2.190", "Re -1.365 0.781 2.190", "Re 1.348 -2.364 -0.003", "Re -1.374 2.349 -0.003", "Re 1.376 2.350 -0.004", "Re 2.723 0.016 -0.004", "Re -1.348 -2.367 -0.003", "Re -2.724 0.016 -0.003", "Re 2.764 -1.603 -2.235", "Re -0.006 3.196 -2.235", "Re 2.764 -1.602 2.239", "Re -0.005 3.195 2.239", "Re -2.778 -1.604 -2.234", "Re -2.776 -1.603 2.239", "Re -0.001 -0.001 4.483", "Re -0.001 -0.001 -4.500", "Re 2.745 3.178 -2.220", "Re 4.124 0.788 -2.220", "Re 1.373 -3.977 -2.221", "Re -2.758 3.177 -2.221", "Re 1.375 -3.976 2.224", "Re -2.756 3.179 2.224", "Re -1.385 -3.976 2.225", "Re -4.136 0.789 2.225", "Re -4.134 -2.387 0.001"]}, "run_times": ["r²SCAN relaxation of the perfect crystal, in the DFT code (2 atoms): 23 s on 8 vCPUs (AMD EPYC).", "r²SCAN relaxation of a fault, with single points of it and of the perfect crystal, in the DFT code (12 atoms): 305 s on 16 vCPUs (AMD EPYC).", "a search of a guest's sites and forms on the learned potential PET-MAD (144 atoms): 80 s on 16 vCPUs (AMD EPYC).", "r²SCAN runs of the wide cell without a guest, in the DFT code, 2 runs (144 atoms): 218 to 672 s each on 16 vCPUs (AMD EPYC, AMD EPYC 9755).", "r²SCAN relaxation and single point of a guest at one site, in the DFT code, 4 runs (144 atoms): 77 to 249 s each on one H100.", "r²SCAN relaxation and single point of a guest at one site, in the DFT code, 2 runs (144 atoms): 3,176 to 5,478 s each on 16 vCPUs (AMD EPYC, Intel Xeon 6975P-C).", "PBEsol search for the perfect crystal's volume, in the DFT code (2 atoms): 11 s on 8 vCPUs (AMD EPYC).", "PBEsol single points on r²SCAN's structures, in the DFT code, 3 runs (144 atoms): 1,567 to 3,365 s each on 16 vCPUs (Intel Xeon).", "PBEsol single points on r²SCAN's structures, in the DFT code (144 atoms): 33 s on one H100.", "RPBE search for the perfect crystal's volume, in the DFT code (2 atoms): 14 s on 8 vCPUs (AMD EPYC).", "RPBE single points on r²SCAN's structures, in the DFT code, 3 runs (144 atoms): 2,328 to 3,555 s each on 16 vCPUs (Intel Xeon, Intel Xeon Platinum 8488C).", "RPBE single points on r²SCAN's structures, in the DFT code (144 atoms): 35 s on one H100."]}